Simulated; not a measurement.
{"formula": "Ag5Cu3HP4O16", "space_group": "C2/c", "property": "effective masses", "method": {"name": "r²SCAN without spin–orbit coupling or phonons, as the bare bands' conductivity masses, averaged over each edge's carriers at 300 K", "program": "The DFT code and BoltzTraP2 26.3.1"}, "notes": ["A carrier's mass is the harmonic mean over directions.", "The distance to the next band is the least at one k-point, among the states within 0.1 eV of the edge.", "A density-of-states mass is that of one band with both spins which would hold as many carriers.", "The moments are held in their order, which a real crystal may have lost at 300 K. Another order, even of nearly the same energy, can halve or double a heavy mass.", "Values are capped at 50 mₑ. A heavier mass is only rough, and the interpolation's noise can make it far too light.", "Coordinates of k are in the reciprocal axes of the conventional cell.", "The remaining notes are on the crystal's structure and ground state.", "r²SCAN binds monovalent Cu in oxides too weakly against divalent Cu and the metal, by about 0.1 eV for each Cu atom in our test against measurement. So it makes Cu₂O unstable against CuO and Cu, though the real one is stable.", "r²SCAN can choose the wrong magnetic order, or give one to a crystal that really has none."], "caution": "Some of these results are doubtful; see the notes after them.", "structure": {"cell": {"a": 17.762, "b": 5.163, "c": 16.51, "beta": 114.5}, "sites": [["Ag", "4e", 0, 0.2449, 0.25], ["Ag", "8f", 0.1372, 0.2194, 0.1268], ["Ag", "8f", 0.1771, 0.2472, 0.7547], ["Cu", "4c", 0.25, 0.25, 0], ["Cu", "8f", 0.1005, 0.2156, 0.4751], ["H", "4e", 0, 0.7575, 0.25], ["P", "8f", 0.0051, 0.3109, 0.6019], ["P", "8f", 0.2173, 0.2382, 0.3786], ["O", "8f", 0.0041, 0.3878, 0.1], ["O", "8f", 0.0348, 0.2233, 0.702], ["O", "8f", 0.0765, 0.2137, 0.5791], ["O", "8f", 0.0795, 0.2036, 0.9557], ["O", "8f", 0.1307, 0.2707, 0.3767], ["O", "8f", 0.2127, 0.3008, 0.2861], ["O", "8f", 0.2203, 0.074, 0.5512], ["O", "8f", 0.25, 0.4557, 0.0971]], "relaxed_in": "r²SCAN", "starting_structure": "a measured one from the Crystallography Open Database"}, "values": {"electron_mass_mₑ": 17, "electron_masses_by_direction_mₑ": {"along b": 5.7, "at 2° from a": "over 50", "at 2° from the normal to the ab plane": "over 50"}, "electron_density_of_states_mass_mₑ": 9.5, "effective_density_of_conduction_states_at_300_K_per_cm3": 7.4e+20, "conduction_bottom_at": "zone-boundary point k = (0.5, 0.5, 0)", "distance_to_the_next_conduction_band_of_its_spin_eV": 0.0, "distance_to_the_conduction_bottom_of_the_other_spin_eV": 0.33, "hole_mass_mₑ": 3.5, "hole_masses_by_direction_mₑ": {"along b": 1.2, "along a": 49, "normal to the ab plane": "over 50"}, "hole_density_of_states_mass_mₑ": 4.8, "effective_density_of_valence_states_at_300_K_per_cm3": 2.6e+20, "valence_top_at": "zone-boundary point k = (0.5, 0.5, −0.5)", "distance_to_the_next_valence_band_of_its_spin_eV": 0.0, "distance_to_the_valence_top_of_the_other_spin_eV": 0.19}, "ground_state": {"method": "r²SCAN", "program": "dft", "energy_above_hull_meV_per_atom": 7, "magnetic_order": "ferrimagnetic", "kind_of_order_is_decided_in_this_method": false}, "notes_on_the_results": {"notes": ["Electrons, whose edge lies at the zone-boundary point k = (0.5, 0.5, 0): 5.70 mₑ along b, 380 at 2° from a and 3000 at 2° from the normal to the ab plane, with a harmonic mean of 16.8. Their density-of-states mass, that of one band with both spins which would hold as many carriers as all their valleys do, is 9.52 mₑ. At the edge's own wavevector, the next band of its spin lies 0.01 eV higher. Among the states within 0.1 eV of the edge, that vertical distance falls to zero. The other spin's edge lies about 0.33 eV higher.", "Holes, whose edge lies at the zone-boundary point k = (0.5, 0.5, −0.5): 1.18 mₑ along b, 49.4 along a and over 1800 normal to the ab plane, with a harmonic mean of 3.46. Their density-of-states mass, that of one band with both spins which would hold as many carriers as all their valleys do, is 4.77 mₑ. At the edge's own wavevector, the next band of its spin lies 0.02 eV lower. Among the states within 0.1 eV of the edge, that vertical distance falls to zero. The other spin's edge lies about 0.19 eV lower.", "HSE06 puts the valence top at Γ, so the holes' masses may differ from these.", "The gap of these bands, 0.83 eV, is well under HSE06's, 2.99, but HSE06 can overstate the gaps of such compounds, so either may be the nearer.", "The remaining notes are on the crystal's structure and ground state.", "The magnetic order is undecided, since the lowest states are too close to rank with confidence.", "Without a U, the gap in r²SCAN of a compound with moments on an open d shell can be several times too narrow."], "on_the_method": {"known_error": "We have no test on magnets or on bands as narrow as its electrons' and holes', whose masses depend strongly on the functional, and whose real carriers often hop as small polarons."}}, "run_times": {"this_property": ["r²SCAN single point with band energies, 6 runs (58 atoms, 80 k-points, spin-polarised): from 87 s (bands at 105 k-points) to 8.4 min (bands at 160 k-points) on 16 vCPUs, summing to 24 min.", "BoltzTraP2, band interpolation and Boltzmann transport (58 atoms, 23 bands, 116 irreducible k-points): 4 s on 4 vCPUs (AMD EPYC).", "Together these used 6.5 vCPU-hours."]}}